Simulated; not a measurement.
{"formula": "Ti2Co3Ni3", "space_group": "Pmmm", "property": "electric field gradients and quadrupole couplings", "method": {"name": "r²SCAN", "program": "our DFT code", "known_error": "In our tests on 74 crystals, none a known magnet or with a U, 83 quadrupole couplings lay typically 10% from the measured ones, but small ones can be far off, and in four salts with nearly degenerate d orbitals Fe's Mössbauer splittings were mostly 1.6 to 3 times too large."}, "notes": ["The gradients are for atoms at rest. Vzz is the tensor's principal value of largest size. A coupling is the size of eQVzz/h, for the isotope's tabulated quadrupole moment Q (Stone, IAEA, INDC(NDS)-0833, 2021). A site's number counts its element's sites in the structure's order.", "The gradients are those of the magnetic state, whose order, uneven filling of the orbitals or slight distortion can give a site a gradient or an asymmetry that the structure's symmetry forbids. Where it makes a site's atoms differ, the largest is given. An NQR line leaves out the hyperfine field of that order, which would split it.", "The remaining notes are on the crystal's structure and ground state.", "r²SCAN puts the magnetic metals Cr, Fe and Co too low in energy beside many of their compounds, so one that has been made can seem unstable, most of all where that element is among its competing phases.", "r²SCAN can give a metal moments that are too large, or that the real one lacks, and can choose the wrong order."], "caution": "Some of these results are doubtful; see the notes after them.", "structure": {"cell": {"a": 3.59, "b": 3.535, "c": 7.217}, "sites": [["Ti", "2q", 0, 0, 0.2467], ["Co", "1b", 0.5, 0, 0], ["Co", "2t", 0.5, 0.5, 0.2478], ["Ni", "1d", 0.5, 0, 0.5], ["Ni", "1e", 0, 0.5, 0], ["Ni", "1g", 0, 0.5, 0.5]], "relaxed_in": "r²SCAN", "starting_structure": "a calculated one from the Alexandria database"}, "values": {"sites": {"Ti": {"Vzz_1e21_V_per_m2": 0.05, "asymmetry": 0.72, "isotope": "49Ti", "quadrupole_coupling_size_MHz": 0.3, "highest_NQR_line_MHz": 0.061}, "Co1": {"Vzz_1e21_V_per_m2": 3.01, "asymmetry": 0.33, "Vzz_axis": "along c", "isotope": "59Co", "quadrupole_coupling_size_MHz": 30.6, "highest_NQR_line_MHz": 6.48}, "Co2": {"Vzz_1e21_V_per_m2": -3.12, "asymmetry": 0.61, "Vzz_axis": "along c", "isotope": "59Co", "quadrupole_coupling_size_MHz": 31.7, "highest_NQR_line_MHz": 6.52}, "Ni1": {"Vzz_1e21_V_per_m2": 1.33, "asymmetry": 0.68, "isotope": "61Ni", "quadrupole_coupling_size_MHz": 5.2, "highest_NQR_line_MHz": 2.79}, "Ni2": {"Vzz_1e21_V_per_m2": -2.03, "asymmetry": 0.34, "isotope": "61Ni", "quadrupole_coupling_size_MHz": 7.94, "highest_NQR_line_MHz": 4.05}, "Ni3": {"Vzz_1e21_V_per_m2": 2.0, "asymmetry": 0.36, "isotope": "61Ni", "quadrupole_coupling_size_MHz": 7.82, "highest_NQR_line_MHz": 3.99}}}, "ground_state": {"method": "r²SCAN", "program": "our DFT code", "energy_above_hull_meV_per_atom": 22, "magnetic_order": "ferromagnetic"}, "notes_on_the_results": {"notes": ["By Löwdin's projections, Co1's d orbitals hold 7.84 electrons, and dxy + dx²−y² − (dxz + dyz)/2 − dz² is +0.09, with z along the axis of Vzz; Co2's d orbitals hold 7.87 electrons, and dxy + dx²−y² − (dxz + dyz)/2 − dz² is −0.03, with z along the axis of Vzz. These counts move charge from anions to cations, so they compare only between sites with like neighbours, and to about 0.03 electron. A positive imbalance makes Vzz more positive, but uneven p orbitals, which aren't counted, often outweigh it.", "The gradient at Ni1, Ni2 and Ni3 is less sure than the known error says. In our repeats of gradients over 0.3 × 10²¹ V/m² that passed our other checks, our DFT code's and VASP's sizes differed by over a quarter at 17 of 48 sites of Ni and 12 of 44 of Ir, against 4% of all others.", "At Ti, Ni1, Ni2 and Ni3, a coarser mesh of k-points may change the gradient by up to a quarter, or by 0.04 × 10²¹ V/m² where it is small."]}, "run_times": {"this_property": ["Our DFT code, r²SCAN single point with electric field gradients, 2 runs (8 atoms, spin-polarised): 68 s (2,028 k-points) and 2.3 min (4,096 k-points) on 16 vCPUs (AMD EPYC).", "Our DFT code, r²SCAN single point (8 atoms, 968 k-points, spin-polarised): 56 s on 16 vCPUs (AMD EPYC).", "Together these used 70 vCPU-minutes."]}}